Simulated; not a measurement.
{"formula": "SnGeTe2", "space_group": "R3m", "property": "point defect", "of": {"defect": "Te on Ge's site"}, "method": {"name": "r²SCAN+rVV10 supercell at one k-point, searched from several starting structures in PBEsol, corrected for its size, and set against HSE06's band edges", "program": "VASP 6.6.1, with our DFT code for the band edges and the permittivity, and pydefect 0.10.1 for the correction", "known_error": "This sort of defect wasn't checked systematically, but donors' levels deeper than 0.1 eV were 0.4 eV from measured ones on average, and anion vacancies' 0.6 eV; formation energies were 0.5 eV off for Schottky and Frenkel pairs, nearly all in halides, and a like calculation of neutral oxygen vacancies was 0.8 eV off."}, "notes": ["Charges from +2 to 0 were calculated, in a supercell of 48 atoms whose images lie 12.0 Å apart. There, at one mean-value k-point, away from Γ, VASP relaxed nine defect structures with PBEsol, and then, with r²SCAN+rVV10, the best at each charge that the defect held. A relaxation stops, often at its first step in the second functional, once it is predicted to gain under 4 meV more in the first or 8 meV in the second, and that gain is counted. One that runs out of steps may have up to 50 meV left. The size correction (after Kumagai and Oba) uses a static permittivity of 23 to 30 by axis.", "Only the nearest neighbours are listed, so longer bonds may be left out.", "The remaining notes are on the crystal's structure and ground state.", "With spin–orbit coupling a gap in r²SCAN+rVV10 is usually too narrow, so it needn't be nearer the real one than the gap without."], "caution": "Some of these results are doubtful; see the notes after them.", "values": {"host_band_gap_eV": 0.28, "stable_charges": [0], "further_charges_may_be_stable": true, "transition_levels": [], "formation_energy_with_fermi_level_at_valence_band_top_eV": {"+2": 1.51, "0": 0.83}, "formation_energy_with_fermi_level_in_mid_gap_eV": 0.83, "growth_for_these_energies": {"favours_the_defect": "most", "chemical_potentials_from_elements_at_0_K_eV": {"Te": -0.1, "Ge": -0.04}, "in_equilibrium_with": ["the phases into which the crystal would decompose, in its place", "solid SnTe from the Materials Project", "solid SnGeTe₃ from Alexandria"]}, "opposite_growth": {"chemical_potentials_from_elements_at_0_K_eV": {"Te": -0.14, "Ge": 0.0}, "in_equilibrium_with": ["the phases into which the crystal would decompose, in its place", "elemental Ge", "solid SnTe from the Materials Project"], "adds_to_formation_energy_eV": 0.08}}, "structure": {"cell": {"a": 4.184, "c": 24.708}, "sites": [["Sn", "3a", 0, 0, 0], ["Ge", "3a", 0, 0, 0.1752], ["Te", "3a", 0, 0, 0.5974], ["Te", "3a", 0, 0, 0.7841]], "relaxed_in": "r²SCAN+rVV10", "starting_structure": "a calculated one from the Alexandria database"}, "ground_state": {"method": "r²SCAN+rVV10", "program": "our DFT code", "energy_above_hull_meV_per_atom": 63, "magnetic_order": "none"}, "notes_on_the_results": {"notes": ["Aligned by the mean electrostatic potential, HSE06's valence-band top lies 0.06 eV below r²SCAN+rVV10's, and its conduction-band bottom 0.09 eV above r²SCAN+rVV10's, whose gap is 0.13 eV with the supercell's settings. Spin–orbit coupling is left out, and may narrow that gap by up to a few tenths of an eV. Unless it is said below, a deep level stays put while those edges move, so its depth changes by that edge's shift.", "The defect is neutral at every Fermi level, with no level in the gap. No positive state was found to be stable in the gap (though the crossing (+2/0) lies only 0.34 eV inside the valence band).", "At a charge of 0, it has 4 Te at 2.85 to 3.30 Å, where Ge had 6 Te at 2.81 to 3.26 Å (of which 2 Te are now 3.76 to 3.86 Å away), and one Te atom has moved 0.9 Å away from the defect's site.", "At a charge of +2 it or the atoms near it can rearrange, but the best such structure that was found misses being stable by 0.68 eV where it comes nearest: it has 6 Te at 2.81 to 3.26 Å, where Ge had 6 Te at 2.81 to 3.26 Å.", "These energies put the crystal 63 meV per atom above its competing phases of other formulas, so it is taken as level with them, which narrows the chemical potentials' range or fixes them.", "No run was made at a negative charge, since the search stops where PBEsol shows no level of the defect's own for more electrons, so such a state isn't ruled out.", "No growth is in equilibrium with so unstable a crystal. Its own atoms' chemical potentials are on average 0.06 eV higher than those that are used, and one element's may be several times that, which would shift the formation energies, but not the levels.", "The remaining notes are on the crystal's structure and ground state.", "Another structure of this formula, one from Alexandria in space group R-3m, lies 27 meV per atom below the crystal.", "In r²SCAN+rVV10, a gap as narrow as this crystal's is often half the real one, or less."]}, "run_times": {"this_property": ["Our DFT code, r²SCAN single point, 2 runs (4 atoms): 3 s (100 k-points) and 6 s (392 k-points) on 4 vCPUs (AMD EPYC).", "Our DFT code, r²SCAN single point with band energies, 6 runs (4 atoms): from 4 s (242 k-points, bands at 9 k-points) to 9 s (242 k-points, bands at 151 k-points) on 4 vCPUs (AMD EPYC), summing to 40 s.", "Our DFT code, HSE06 single point with band energies (4 atoms, 196 k-points, bands at 7 k-points): 1.7 min on 16 vCPUs (AMD EPYC).", "Our DFT code, r²SCAN DFPT Γ-point phonons, permittivity and Born charges with their ground state (4 atoms, 242 k-points, 1,024-point k-mesh for the density and further k-points of its own for the field's response): 35 s on 16 vCPUs (AMD EPYC).", "pydefect, finite-size charge corrections, 5 runs: 2 to 3 s each on 4 vCPUs, summing to 14 s.", "Its runs, timed or not, include those on the perfect crystal, and any on an element, but not those behind its hull of competing phases."]}}